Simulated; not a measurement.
{"series": "Films of YCoGe2 (space group Cmcm) with diffuse faces", "what_changes": "the face and the current's direction", "about": "These values are gathered from the members' own records, and the series may have further members that aren't given here. A pair of members is compared in the methods that have both. The methods disagree on it if two put it in opposite orders, each by more than any stated margin, and it's otherwise too close to tell if one is within that margin. Signs are counted likewise. A percentage is null where the mean size is within the margin. Agreement between methods doesn't show that they're right.", "quantities": [{"quantity": "the resistivity at 10 nm and 295 K, in µΩ cm", "methods_and_checks": ["Plane-wave PAW DFT, on perfect crystals, each at its functional's own 0 K lattice. Each film or square line is a flawless single crystal at 295 K, with the bulk's bands, and with walls that are assumed to scatter every electron diffusely. Grain boundaries, liners, surface states and confinement are left out, so the narrowest widths only show that model's limit. It's solved in the relaxation-time approximation, in which each state takes the transport time of the nearest patch of the Fermi surface in the bulk's full Boltzmann solution for scattering by phonons. A mean is over 192 evenly spread orientations, as for long grains in series. This model passed its lab check on elemental metals' films. With diffuse faces the main method differed from 16 measured rises in resistivity of thin single-crystal films, of 6 elemental metals and nearly all from one laboratory, by 39% on average (12 too low), where our limit for passing is 50%, and gave about half of the one magnet's. It differed from 12 less certain values by a factor of 1.5 on average. An earlier study of this model missed a stricter limit on more films. Lines are unchecked. No compound has a firm check. The indices count a conventional cell whose a, b and c are 4.13, 16.43 and 4.12 Å."], "members": [{"member": "(001), with the current along [100]", "r²SCAN": 24.1, "PBEsol": 24.1, "RPBE": 27.9, "r²SCAN with spin–orbit coupling": 24.4}, {"member": "(001), with the current at right angles to [100]", "r²SCAN": 79.7, "PBEsol": 79.8, "RPBE": 89.6, "r²SCAN with spin–orbit coupling": 82.7}, {"member": "(100), with the current along [001]", "r²SCAN": 18.2, "PBEsol": 18.3, "RPBE": 21.1, "r²SCAN with spin–orbit coupling": 18.5}, {"member": "(100), with the current at right angles to [001]", "r²SCAN": 84.0, "PBEsol": 83.0, "RPBE": 93.2, "r²SCAN with spin–orbit coupling": 86.7}, {"member": "(010), with the current along [001]", "r²SCAN": 16.2, "PBEsol": 16.5, "RPBE": 19.3, "r²SCAN with spin–orbit coupling": 16.5}, {"member": "(010), with the current at right angles to [001]", "r²SCAN": 20.5, "PBEsol": 20.8, "RPBE": 24.5, "r²SCAN with spin–orbit coupling": 20.7}, {"member": "(110), with the current along [001]", "r²SCAN": 18.2, "PBEsol": 18.3, "RPBE": 21.1, "r²SCAN with spin–orbit coupling": 18.5}, {"member": "(110), with the current at right angles to [001]", "r²SCAN": 79.8, "PBEsol": 78.9, "RPBE": 88.6, "r²SCAN with spin–orbit coupling": 82.3}, {"member": "(101), with the current along [10-1]", "r²SCAN": 20.8, "PBEsol": 21.2, "RPBE": 24.6, "r²SCAN with spin–orbit coupling": 21.1}, {"member": "(101), with the current at right angles to [10-1]", "r²SCAN": 83.1, "PBEsol": 82.6, "RPBE": 92.4, "r²SCAN with spin–orbit coupling": 85.8}, {"member": "(011), with the current along [100]", "r²SCAN": 24.0, "PBEsol": 24.0, "RPBE": 27.7, "r²SCAN with spin–orbit coupling": 24.3}, {"member": "(011), with the current at right angles to [100]", "r²SCAN": 76.2, "PBEsol": 76.3, "RPBE": 85.7, "r²SCAN with spin–orbit coupling": 79.0}, {"member": "(111), with the current along [10-1]", "r²SCAN": 20.7, "PBEsol": 21.2, "RPBE": 24.5, "r²SCAN with spin–orbit coupling": 21.0}, {"member": "(111), with the current at right angles to [10-1]", "r²SCAN": 80.6, "PBEsol": 80.1, "RPBE": 89.8, "r²SCAN with spin–orbit coupling": 83.2}], "agreement": {"margin": 0.4, "all methods": {"on_each_member's_sign": {"agree": 14, "disagree": 0}, "on_each_pair's_order": {"agree": 83, "disagree": 0, "too_close_to_tell": 8}}, "PBEsol against r²SCAN": {"on_each_member's_sign": {"agree": 14, "disagree": 0}, "on_each_pair's_order": {"agree": 83, "disagree": 0, "too_close_to_tell": 8}, "mean_difference": -0.0714, "mean_absolute_difference_as_percent_of_the_mean_size": 0.7, "mean_absolute_difference_in_changes_between_members_as_percent_of_their_mean_size": 1.6}, "RPBE against r²SCAN": {"on_each_member's_sign": {"agree": 14, "disagree": 0}, "on_each_pair's_order": {"agree": 84, "disagree": 0, "too_close_to_tell": 7}, "mean_difference": 5.99, "mean_absolute_difference_as_percent_of_the_mean_size": 13.0, "mean_absolute_difference_in_changes_between_members_as_percent_of_their_mean_size": 9.9}, "r²SCAN with spin–orbit coupling against r²SCAN": {"on_each_member's_sign": {"agree": 14, "disagree": 0}, "on_each_pair's_order": {"agree": 85, "disagree": 0, "too_close_to_tell": 6}, "mean_difference": 1.33, "mean_absolute_difference_as_percent_of_the_mean_size": 2.9, "mean_absolute_difference_in_changes_between_members_as_percent_of_their_mean_size": 4.0}}}]}